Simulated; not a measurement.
{"material": "amorphous Al₈₃Hf₁₇ oxynitride with 28% N", "family": "amorphous high-κ oxides", "design": {"base": "Al", "second": "Hf", "second_percent": 17, "third": null, "third_percent": 0, "fourth": null, "fourth_percent": 0, "nitrogen": 28}, "nominal_atomic_percent": {"Al": 34.72, "Hf": 7.11, "N": 16.29, "O": 41.88}, "method": "One cell of this glass, which learned potentials quenched from the melt and DFT then relaxed. One cell's values scatter about the glass's. Springs kept the hot anions from pairing. So fast a quench leaves more disorder than a real glass has, and the composition may really crystallise or unmix. VASP then calculated the cells in r²SCAN+rVV10 at one k-point, without spin. A cell counts as relaxed if no force is over 0.15 eV/Å. A learned potential proposes how the ions follow a strain or a field, and directions in which it slides are pinned. That can leave one cell's modulus a fifth too high. The moduli are Voigt's averages, an upper bound. Neighbours are counted within 1.32 times the cation's usual distance to its three nearest anions, and their means are over the cations. The mean bond length averages each kind of bond's median. The formation energy is from the elements' crystals and molecules, whose runs had their own cutoff and k-meshes, with no correction. The electrons' responses are plain r²SCAN's. The spectrum is of independent electrons on a finer mesh, with the empty bands raised by HSE06's shift. Tauc's line is fitted where α is 30,000 to 200,000 per cm, and no gap is given where it ends well below the cells' lowest transitions. The index is at 633 nm, from ε∞ in a finite field, with that spectrum's dispersion.", "check_against_measurements": {"summary": "Against measurements on dense films and bulk glasses of oxides and oxynitrides, this method's mean error, and its root-mean-square error in a change, were: density 1% low and 5% (45 cases); Young's modulus 18% low and 21% (29 cases); index 1% high and 3% (34 cases); dielectric constant κ 3% low and 37% (76 cases); Tauc gap 13% low and 23% (31 cases, and 1 with no value). Over amorphous materials of all sorts, they were 1% high and 2% for 50 bond lengths, and 1% high and 13% for 53 coordination numbers. No formation energy or thermal conductivity was compared.", "properties": {"density": {"bar": "met", "least_change_taken_as_resolved": "12%"}, "Young's modulus": {"bar": "missed, with an error in a change of 21% (23% among films), against a bar of 11% and 64% for predicting no change", "least_change_taken_as_resolved": "26%"}, "refractive index": {"bar": "missed, with an error in a change of 4.1% among films, against a bar of 3.5% and 19% for predicting no change", "least_change_taken_as_resolved": "7%"}, "dielectric constant κ": {"bar": "missed, with an error in a change of 37% (45% among films), against a bar of 15% and 90% for predicting no change", "least_change_taken_as_resolved": "57%"}, "Tauc gap": {"bar": "missed, with an error in a change of 23%, against a bar of 9% and 39% for predicting no change", "least_change_taken_as_resolved": "26%"}, "mean bond length": {"bar": "missed, with an error in a change of 2.7% among films, against a bar of 2% and 22% for predicting no change", "least_change_taken_as_resolved": "4%"}, "mean coordination number": {"bar": "missed, with an error in a change of 13% (15% among films), against a bar of 10% and 69% for predicting no change", "least_change_taken_as_resolved": "17%"}}}, "atoms_in_the_cell": {"Al": 34, "Hf": 7, "N": 16, "O": 41}, "density_g_per_cm3": 4.487, "youngs_modulus_gpa": 177.918, "mean_coordination": 4.61, "mean_bond_length_angstrom": 1.903, "formation_energy_ev_per_atom": -2.705, "static_dielectric_constant": 10.617, "refractive_index": 1.891, "tauc_gap_ev": 4.358, "bulk_modulus_gpa": 146.371, "shear_modulus_gpa": 68.567, "electronic_dielectric_constant": 3.474, "hse06_gap_between_levels_at_gamma_ev": 4.521, "failures": [], "structure_from_the_learned_potential": {"cubic_cell_side_angstrom": 10.424, "positions_angstrom": {"Al": [[5.568, 0.551, 7.766], [8.51, 1.458, 8.054], [4.506, 8.298, 9.232], [3.583, 8.832, 1.297], [6.913, 0.519, 10.398], [0.448, 8.943, 1.642], [0.242, 10.401, 4.612], [5.868, 3.219, 10.17], [9.35, 7.894, 3.905], [4.007, 6.307, 3.742], [9.688, 1.308, 0.636], [0.14, 3.676, 1.56], [7.159, 8.082, 8.915], [0.67, 0.853, 7.454], [7.846, 0.062, 5.425], [1.694, 2.8, 4.204], [6.035, 5.422, 7.506], [9.953, 7.077, 9.575], [2.037, 9.042, 8.862], [9.424, 5.186, 3.823], [9.903, 8.799, 7.083], [5.689, 6.128, 0.234], [2.714, 0.493, 5.882], [8.579, 6.543, 1.32], [6.392, 6.522, 4.561], [4.892, 3.675, 4.939], [4.233, 7.862, 6.334], [1.331, 6.444, 1.94], [9.117, 2.584, 3.836], [0.264, 3.496, 6.399], [4.946, 9.393, 4.142], [6.678, 4.368, 2.63], [8.557, 6.697, 6.346], [8.462, 4.367, 8.36]], "Hf": [[3.13, 3.215, 7.192], [1.692, 6.697, 6.883], [5.273, 1.422, 2.401], [3.022, 4.057, 1.101], [6.379, 8.762, 1.896], [0.91, 4.071, 9.222], [3.42, 1.214, 9.623]], "N": [[4.503, 9.945, 2.447], [3.247, 7.806, 7.89], [10.417, 3.714, 4.592], [1.483, 4.742, 7.257], [3.345, 9.551, 10.063], [2.801, 3.195, 9.282], [9.496, 2.978, 7.753], [3.903, 1.196, 7.292], [1.313, 5.051, 0.555], [5.312, 7.684, 3.631], [4.953, 7.716, 0.653], [5.596, 1.438, 9.502], [0.582, 8.022, 8.464], [5.435, 5.038, 3.884], [8.228, 6.497, 4.581], [1.481, 2.106, 6.487]], "O": [[7.17, 0.874, 6.96], [3.786, 2.086, 1.137], [0.022, 9.245, 3.315], [3.128, 6.773, 5.321], [5.011, 4.14, 6.738], [7.04, 9.231, 10.276], [9.362, 4.98, 1.953], [7.924, 3.841, 3.76], [6.854, 4.114, 9.02], [8.35, 1.331, 9.838], [8.283, 7.994, 7.551], [5.359, 2.173, 4.178], [3.135, 3.501, 4.991], [0.205, 6.57, 3.422], [6.557, 10.017, 4.409], [5.702, 9.172, 8.127], [9.726, 5.392, 9.038], [8.233, 7.1, 10.051], [1.642, 0.376, 8.77], [6.929, 5.738, 1.462], [8.229, 7.977, 2.39], [9.549, 2.205, 2.181], [0.024, 10.227, 0.656], [9.542, 0.089, 7.677], [0.134, 2.701, 0.027], [9.096, 9.169, 5.386], [9.17, 1.104, 4.766], [1.09, 9.894, 6.211], [2.048, 8.151, 1.816], [6.346, 3.039, 1.473], [1.78, 0.95, 4.248], [5.891, 6.651, 8.898], [4.769, 4.637, 0.153], [1.664, 3.233, 2.463], [7.772, 5.311, 7.054], [2.958, 5.717, 2.469], [10.286, 7.124, 6.171], [10.327, 7.323, 0.923], [6.926, 0.412, 1.73], [3.883, 9.49, 5.523], [5.731, 6.802, 6.266]]}}, "structure_relaxed_by_dft": {"cubic_cell_side_angstrom": 10.408, "positions_angstrom": {"Al": [[5.553, 0.545, 7.752], [8.485, 1.457, 8.04], [4.49, 8.283, 9.225], [3.575, 8.818, 1.296], [6.91, 0.522, 10.381], [0.44, 8.919, 1.634], [0.252, 10.38, 4.601], [5.85, 3.211, 10.152], [9.333, 7.887, 3.904], [3.991, 6.297, 3.74], [9.672, 1.307, 0.645], [0.15, 3.67, 1.567], [7.136, 8.068, 8.895], [0.651, 0.88, 7.446], [7.831, 0.058, 5.412], [1.695, 2.782, 4.204], [6.04, 5.416, 7.493], [9.917, 7.075, 9.55], [2.023, 9.04, 8.853], [9.406, 5.177, 3.823], [9.892, 8.798, 7.067], [5.698, 6.121, 0.231], [2.708, 0.491, 5.892], [8.571, 6.531, 1.321], [6.376, 6.514, 4.546], [4.89, 3.673, 4.933], [4.235, 7.85, 6.345], [1.327, 6.427, 1.938], [9.1, 2.576, 3.841], [0.271, 3.501, 6.386], [4.927, 9.38, 4.133], [6.665, 4.357, 2.626], [8.541, 6.695, 6.331], [8.457, 4.357, 8.347]], "Hf": [[3.131, 3.221, 7.182], [1.686, 6.695, 6.865], [5.282, 1.421, 2.406], [3.026, 4.049, 1.104], [6.373, 8.75, 1.889], [0.913, 4.065, 9.218], [3.407, 1.205, 9.611]], "N": [[4.502, 9.935, 2.436], [3.231, 7.787, 7.897], [0.001, 3.713, 4.576], [1.491, 4.733, 7.244], [3.336, 9.543, 10.047], [2.815, 3.209, 9.273], [9.492, 2.966, 7.737], [3.885, 1.184, 7.296], [1.308, 5.042, 0.566], [5.293, 7.67, 3.619], [4.947, 7.71, 0.638], [5.59, 1.435, 9.487], [0.572, 8.02, 8.446], [5.42, 5.029, 3.867], [8.211, 6.486, 4.566], [1.485, 2.105, 6.456]], "O": [[7.152, 0.873, 6.94], [3.796, 2.083, 1.133], [0.024, 9.228, 3.308], [3.123, 6.762, 5.318], [5.011, 4.138, 6.728], [7.024, 9.223, 10.246], [9.349, 4.968, 1.95], [7.909, 3.831, 3.761], [6.848, 4.099, 9.005], [8.344, 1.338, 9.826], [8.274, 7.982, 7.544], [5.356, 2.169, 4.186], [3.138, 3.493, 4.98], [0.199, 6.559, 3.412], [6.543, 10.006, 4.383], [5.681, 9.149, 8.096], [9.714, 5.388, 9.023], [8.199, 7.083, 10.042], [1.628, 0.393, 8.755], [6.922, 5.736, 1.478], [8.218, 7.977, 2.387], [9.541, 2.197, 2.189], [0.03, 10.212, 0.65], [9.514, 0.094, 7.656], [0.147, 2.688, 0.037], [9.068, 9.142, 5.37], [9.166, 1.097, 4.77], [1.07, 9.878, 6.205], [2.04, 8.133, 1.807], [6.348, 3.03, 1.468], [1.791, 0.935, 4.241], [5.882, 6.631, 8.875], [4.776, 4.633, 0.174], [1.671, 3.218, 2.465], [7.773, 5.299, 7.037], [2.949, 5.706, 2.465], [10.269, 7.107, 6.156], [10.304, 7.308, 0.912], [6.925, 0.408, 1.728], [3.874, 9.467, 5.526], [5.725, 6.792, 6.255]]}}, "run_times": ["melt and quench on the learned potential PET-MAD-S 1.6 (with VASP's single points, to correct its pressure), 6 runs (98 atoms): 2,762 to 4,802 s each on 4 vCPUs (AMD EPYC, Intel Xeon).", "r²SCAN+rVV10 relaxation in VASP, 6 runs (98 atoms): 204 to 632 s each on 16 vCPUs (AMD EPYC, Intel Xeon).", "r²SCAN response to a field in VASP, 4 runs (98 atoms): 927 to 2,098 s each on 16 vCPUs (AMD EPYC).", "r²SCAN+rVV10 force constants in VASP, 4 runs (98 atoms): 449 to 868 s each on 16 vCPUs (AMD EPYC).", "r²SCAN+rVV10 elastic constants in VASP, 6 runs (98 atoms): 672 to 856 s each on 16 vCPUs (AMD EPYC, Intel Xeon).", "HSE06 levels in VASP, 4 runs (98 atoms): 122 to 303 s each on 16 vCPUs (AMD EPYC, Intel Xeon).", "r²SCAN optical spectrum in VASP, 4 runs (98 atoms): 429 to 841 s each on 16 vCPUs (AMD EPYC)."]}